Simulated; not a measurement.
{"formula": "MgMnF4", "space_group": "P2_1/c", "property": "lattice thermal conductivity", "of": {"temperature_K": 300}, "method": {"name": "the phonons' Boltzmann equation with three-phonon, four-phonon and isotope scattering but none by spins, and wave-like tunnelling between branches, on forces from r²SCAN+U", "program": "The DFT code, phono3py 4.13 and FourPhonon 1.3, with our own scripts for the force constants", "known_error": "In our test of r²SCAN near 300 K on 44 crystals that are bonded in three dimensions, it lay typically 13% above single crystals' measured values and 50% above polycrystals', and one in ten was off by a factor of 2. None of those was a metal or a magnet, or held hydrogen."}, "notes": ["The crystal is taken as perfectly ordered, and any mixing of its elements on one kind of site, as in a solid solution, would usually lower the conductivity, and greatly if their masses differ widely.", "The conductivity is a mean over directions, for the perfect lattice as it is at 0 K, whether or not that survives to this temperature.", "The force constants were fitted to the forces in 58 randomly displaced supercells, with Born charges found by perturbation theory with PBEsol+U, on the crystal as relaxed in that, with a U of 3.9 eV on Mn.", "The forces are those of the antiferromagnetic state that was calculated, at 0 K. Heat that the spins carry is left out, and so is their scattering of phonons. That scattering would lower the lattice's part, above all where the spins are disordered. In our test at 300 K, MnF₂, MnO and MnTe, and NiO and Fe₂O₃ with a U, came out at 0.7 to 1.4 times their measured conductivities, but Cr₂O₃ at 3.4 times.", "The strongest bonds set the cubic forces' share, which says little of a loosely held atom.", "The carriers' medians are weighted by the heat that each mode carries, and that of the free path needn't be the product of the other two. These medians follow whichever modes still carry the heat, so more scattering can raise them.", "Branches are counted from the lowest at each wavevector.", "The phonons' mesh has 729 wavevectors, and a listed mode's share of the heat is that of all its equivalent wavevectors together. The modes nearest Γ also stand for the longer waves that the mesh misses, so their shares, and those of the lowest frequencies, depend on the mesh.", "Tunnelling between branches is in the conductivity, and is left out of the shares of the heat and of the medians.", "An element's sites are numbered in the order in which the structure lists them.", "The heat capacity and the diffusivity too are the vibrations' alone.", "Wavevectors q are in the reciprocal axes of the conventional cell.", "The remaining notes are on the crystal's structure and ground state.", "In our tests on five chlorides and bromides, the gap in r²SCAN with a U was up to 1.5 eV too narrow. We have tested no fluoride, whose gap may be several eV too narrow.", "r²SCAN+U can choose the wrong magnetic order, or give one to a crystal that really has none."], "values": {"conductivity_W_per_m_K": 6.5, "conductivity_by_axis_W_per_m_K": {"a": 6.2, "b": 5.8, "c": 6.9}, "principal_conductivities_W_per_m_K": [5.8, 5.9, 7.9], "isotopically_pure_conductivity_W_per_m_K": 6.5, "conductivity_in_100_nm_grains_W_per_m_K": 5.2, "conductivity_by_axis_within_one_100_nm_grain_W_per_m_K": {"a": 4.8, "b": 4.6, "c": 5.6}, "frequency_below_which_heat_is_carried_in_100_nm_grains_cm-1": {"50%": 101, "90%": 269}, "percent_of_heat_by_the_lowest_three_branches_in_100_nm_grains": 52, "lattice_thermal_diffusivity_mm2_per_s": 2.2, "isochoric_heat_capacity_MJ_per_m3_K": 2.92, "heat_carriers": {"median_free_path_nm": 14, "median_speed_km_per_s": 3.0, "median_lifetime_ps": 4.4, "percent_of_heat_capacity_that_carries_half_the_heat": 2.0}, "frequency_below_which_heat_is_carried_cm-1": {"50%": 82, "90%": 244}, "percent_of_heat_by_frequency_cm-1": {"0 to 50": 27, "50 to 100": 32, "100 to 150": 15, "150 to 200": 10, "200 to 250": 6, "250 to 300": 3, "300 to 350": 3, "over 350": 4}, "percent_of_heat_by_branch": {"1": 28, "2": 19, "3": 14, "4": 5, "5": 3, "6": 4, "7 to 36": 27}, "modes_that_carry_the_most_heat": [{"branch": 3, "at": "q = (0, 0, 1/9)", "equivalent_wavevectors": 2, "frequency_cm-1": 47, "speed_km_per_s": 6.8, "lifetime_ps": 19, "percent_of_heat": 2.0}, {"branch": 3, "at": "q = (1/9, 0, 0)", "equivalent_wavevectors": 2, "frequency_cm-1": 47, "speed_km_per_s": 6.8, "lifetime_ps": 19, "percent_of_heat": 2.0}, {"branch": 1, "at": "q = (0, 1/9, 1/9)", "equivalent_wavevectors": 4, "frequency_cm-1": 30, "speed_km_per_s": 3.5, "lifetime_ps": 30, "percent_of_heat": 1.6}, {"branch": 1, "at": "q = (1/9, 1/9, 0)", "equivalent_wavevectors": 4, "frequency_cm-1": 30, "speed_km_per_s": 3.6, "lifetime_ps": 26, "percent_of_heat": 1.4}, {"branch": 1, "at": "q = (1/9, 0, 0)", "equivalent_wavevectors": 2, "frequency_cm-1": 23, "speed_km_per_s": 3.2, "lifetime_ps": 63, "percent_of_heat": 1.4}, {"branch": 3, "at": "q = (0, 1/9, 0)", "equivalent_wavevectors": 2, "frequency_cm-1": 46, "speed_km_per_s": 5.8, "lifetime_ps": 16, "percent_of_heat": 1.4}, {"branch": 1, "at": "q = (0, 0, 1/9)", "equivalent_wavevectors": 2, "frequency_cm-1": 23, "speed_km_per_s": 3.2, "lifetime_ps": 60, "percent_of_heat": 1.4}, {"branch": 1, "at": "q = (0, 1/9, 0)", "equivalent_wavevectors": 2, "frequency_cm-1": 26, "speed_km_per_s": 3.3, "lifetime_ps": 43, "percent_of_heat": 1.3}], "heat_capacity_weighted_anharmonic_linewidth_percent_of_frequency": 2.4, "cubic_forces_at_classical_thermal_displacements_percent_of_harmonic": 21, "four_phonon_percent_of_heat_carrying_phonons_scattering": 11, "tunnelling_percent_of_conductivity": 9}, "structure": {"cell": {"a": 5.688, "b": 4.787, "c": 5.672, "beta": 111.6}, "sites": [["Mg", "2a", 0, 0, 0], ["Mn", "2d", 0.5, 0, 0.5], ["F", "4e", 0.1367, 0.2054, 0.3331], ["F", "4e", 0.3374, 0.6767, 0.6328]], "relaxed_in": "r²SCAN+U (U = 1.7 eV on Mn)", "starting_structure": "a calculated one from the Alexandria database"}, "ground_state": {"method": "r²SCAN+U", "program": "dft", "energy_above_hull_meV_per_atom": 7, "magnetic_order": "antiferromagnetic"}, "notes_on_the_results": {"notes": ["The direction of the lowest principal value lies along b.", "The conductivity would be 12% higher without four-phonon scattering, and unchanged in the relaxation-time approximation.", "Our own correction for the longest sound waves, which phono3py's mesh samples poorly, gives 9% of the conductivity.", "The grains' walls are taken to scatter every phonon. The conductivity in grains includes 0.56 W/(m K) of tunnelling, which was calculated again with the walls' scattering added to the modes' widths. The values by axis within one grain include tunnelling.", "Tunnelling isn't calculated again for the mean values without four-phonon scattering and with one isotope of each element, but is held at 0.56 W/(m K).", "By the fitted force constants, the lowest optical mode at Γ is 69 cm⁻¹, with 100% of its kinetic energy on F (55% on F1 and 45% on F2); and the lowest mode of the waves that double the cell, at q = (1/2, 1/2, 1/2), is 68 cm⁻¹, with 66% of its kinetic energy on Mn and 24% on F (15% on F2). A mode can be low because its atoms are heavy, so these shares needn't show which atom is held most loosely.", "A separate calculation of its harmonic spectrum, by frozen waves, found no imaginary mode at its own wavevectors."]}, "run_times": {"this_property": ["Drawing of randomly displaced supercells: 2 s on 4 vCPUs (AMD EPYC).", "r²SCAN+U single point, 62 runs (spin-polarised): from 13 s (72 atoms, 4 k-points) to 54 s (120 atoms, 6 k-points) on 16 vCPUs (AMD EPYC), summing to 28 min.", "PBEsol+U single point (24 atoms, 36 k-points, spin-polarised): 16 s on 4 vCPUs (AMD EPYC).", "PBEsol+U single point (24 atoms, 144 k-points, spin-polarised): 13 s on 16 vCPUs (AMD EPYC).", "PBEsol+U relaxation (24 atoms, 36 k-points, spin-polarised, 5 steps): 11 s on 16 vCPUs (AMD EPYC).", "PBEsol+U single point with band energies, 2 runs (24 atoms, 144 k-points, spin-polarised): 28 s (bands at 94 k-points) and 29 s (bands at 18 k-points) on 16 vCPUs.", "PBEsol+U DFPT permittivity and Born charges with their ground state (24 atoms, 36 k-points, further k-points of its own for the field's response, spin-polarised): 28 s on 16 vCPUs (AMD EPYC).", "phono3py and FourPhonon, phonon Boltzmann transport with three-phonon scattering and randomly sampled four-phonon processes, after a fit of force constants to given forces (12 atoms, 729 three-phonon q-points): 6.1 min on 16 vCPUs (Intel Xeon).", "Together these used 9.6 vCPU-hours."]}}